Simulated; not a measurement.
{"formula": "Ag2ZnSiSe4", "space_group": "I-4", "property": "lattice thermal conductivity", "of": {"temperature_K": 600}, "method": {"name": "the phonons' Boltzmann equation with three-phonon, four-phonon and isotope scattering, and wave-like tunnelling between branches, on forces from r²SCAN", "program": "The DFT code, phono3py 4.13 and FourPhonon 1.3, with our own scripts for the force constants", "known_error": "In our tests near 300 K, some in PBEsol, crystals that were too anharmonic for this method or had imaginary modes came out at 0.3 to 4 times the measured value."}, "notes": ["The crystal is taken as perfectly ordered, and any mixing of its elements on one kind of site, as in a solid solution, would usually lower the conductivity, and greatly if their masses differ widely.", "An element's sites are numbered in the order in which the structure lists them.", "Wavevectors q are in the reciprocal axes of the conventional cell.", "The remaining notes are on the crystal's structure and ground state.", "r²SCAN puts Cu's and Ag's filled d levels too high, so such a compound's gap is typically 0.6 to 1.1 eV too narrow, and can close."], "caution": "Some of these results are doubtful; see the notes after them.", "values": {"conductivity_W_per_m_K": null}, "structure": {"cell": {"a": 5.981, "c": 10.79}, "sites": [["Ag", "2a", 0, 0, 0], ["Ag", "2c", 0, 0.5, 0.25], ["Zn", "2b", 0, 0, 0.5], ["Si", "2d", 0, 0.5, 0.75], ["Se", "8g", 0.2096, 0.2645, 0.6295]], "relaxed_in": "r²SCAN", "starting_structure": "a calculated one, made by putting other elements into a structure from the Materials Project or the Crystallography Open Database and relaxing it with the learned potential PET-OMat"}, "ground_state": {"method": "r²SCAN", "program": "dft", "energy_above_hull_meV_per_atom": 6, "magnetic_order": "none"}, "notes_on_the_results": {"notes": ["The conductivity isn't settled, since in displacements as large as thermal motion's at 600 K the cubic forces are 30.7% of the harmonic ones, and we trust force constants of the lattice at rest only up to 30%. The fitted force constants give no imaginary phonon.", "Its phonons' widths are on average 13.1% of their frequencies, where we trust this perturbation theory only up to 8%. Without four-phonon scattering, whose calculated rates are unsure once they are so high, the mean width would be 8.1%. The solution itself came to 0.36 W/(m K), as a mean over directions. That and the figures below may be far off, and count as no values. In our tests, crystals that were too anharmonic mostly came out at 0.4 to 0.9 times their measured conductivities, but CuI at 4 times. The force constants were fitted to the forces in 178 randomly displaced supercells, with Born charges found by perturbation theory with r²SCAN.", "By direction, the solution came to 0.38 W/(m K) in the plane of a and b, and 0.31 along c.", "The heat capacity is 1.69 MJ/(m³ K). In displacements as large as classical thermal motion's, the cubic forces are 31% of the harmonic ones. The strongest bonds set that figure, which says little of a loosely held atom. Over all the modes, most of which carry little heat, the phonons' widths are on average 13.1% of their frequencies, and would be 8.1% without four-phonon scattering. Four-phonon collisions make 46% of the scattering of those that carry the heat.", "Half of the heat is carried by phonons below 34 cm⁻¹, and nine tenths below 123, in a spectrum that reaches 414 and whose widest gap runs from 231 to 386. Half is carried by free paths of over 1.4 nm, in modes that hold 2.0% of the heat capacity. Half is carried by phonons that are faster than 1.3 km/s, and half by those that live longer than 1.4 ps. These medians follow whichever modes still carry the heat, so more scattering can raise them.", "By frequency, in steps of 20 cm⁻¹ from zero, the shares of the heat are 23, 39, 15, 4, 6, 3, 3, 1, 1 and 1%, with 4% above 200. By branch, counted from the lowest at each wavevector, the first 6 carry 17, 19, 11, 7, 18 and 4%, and the other 18 together 22%.", "These are the 8 modes with the largest shares of the heat on this mesh of 1,210 wavevectors, each with its number of equivalent wavevectors, its frequency, speed and lifetime, and their joint share: branch 2 at q = (1/11, 0, 0), ×4, 10 cm⁻¹, 1.9 km/s, 14 ps, 3.8%; branch 5 at q = (1/11, 0, 1/5), ×8, 32 cm⁻¹, 2.8 km/s, 2.6 ps, 3.3%; branch 5 at q = (1/11, 1/11, 0), ×4, 28 cm⁻¹, 3.5 km/s, 3.6 ps, 3.0%; branch 1 at q = (1/11, 0, 1/5), ×8, 11 cm⁻¹, 1.3 km/s, 11 ps, 3.0%; branch 5 at q = (1/11, 1/11, 1/5), ×8, 38 cm⁻¹, 3.0 km/s, 2.0 ps, 2.4%; branch 3 at q = (1/11, 0, 0), ×4, 19 cm⁻¹, 3.7 km/s, 1.8 ps, 1.9%; branch 1 at q = (1/11, 0, 0), ×4, 8 cm⁻¹, 1.6 km/s, 8.6 ps, 1.8%; branch 1 at q = (1/11, 1/11, 0), ×4, 11 cm⁻¹, 1.4 km/s, 13 ps, 1.8%. The modes nearest Γ also stand for the longer waves that the mesh misses, so their shares, and those of the lowest frequencies, depend on the mesh. The four-phonon rates are sampled at random, so the lifetime and share of a mode that is scattered mostly that way can be far off.", "It would be 58% higher without four-phonon scattering, the same with one isotope of each element, and 1% lower by relaxation times, which treat every collision as resisting the flow. Tunnelling between modes gives 56% of it, or 0.20 W/(m K), which is left out of the shares of the heat above. Our own correction for the longest sound waves, which phono3py's mesh samples poorly, gives 4% of the conductivity. In grains of 100 nm, whose walls scatter every phonon, it is 0.35 W/(m K), or 97% as much. Of the heat in those grains, tunnelling aside, half is carried below 35 cm⁻¹ and nine tenths below 126, and the lowest three branches carry 47%. With the bulk crystal's tunnelling, the conductivity within such a grain is 0.37 W/(m K) along a, 0.37 along b and 0.31 along c. Tunnelling isn't calculated again for the mean values without four-phonon scattering, with one isotope of each element and in grains, but is held at 0.20 W/(m K).", "By the fitted force constants, the lowest optical mode at Γ is 22 cm⁻¹, moving the atoms mostly perpendicular to c, with 64% of its kinetic energy on Ag (37% on Ag2 and 27% on Ag1) and 31% on Se; and the lowest mode of the waves that double the cell, at the zone-boundary point q = (0, 0, 1), is 25 cm⁻¹, moving the atoms mostly perpendicular to c, with 67% of its kinetic energy on Ag (43% on Ag2 and 24% on Ag1) and 32% on Se. Under 40 cm⁻¹ the fit can be off by tens of cm⁻¹, and can hide a weak instability.", "At 600 K its phonons are strongly damped. Heat then also shifts their frequencies, which is left out, and can change the value by a third or more.", "A separate calculation of its harmonic spectrum, by frozen waves, found no imaginary mode at its own wavevectors."]}, "run_times": {"this_property": ["Drawing of randomly displaced supercells: 1 s on 4 vCPUs (Intel Xeon).", "r²SCAN single point, 92 runs: from 9 s (32 atoms, 12 k-points) to 22 s (40 atoms, 16 k-points) on 16 vCPUs (AMD EPYC), summing to 20 min.", "r²SCAN single point, 90 runs: from 16 s (24 atoms, 9 k-points) to 42 s (40 atoms, 6 k-points) on 4 vCPUs (AMD EPYC), summing to 41 min.", "r²SCAN DFPT permittivity and Born charges with their ground state (8 atoms, 128 k-points, further k-points of its own for the field's response): 39 s on 16 vCPUs (AMD EPYC).", "phono3py and FourPhonon, phonon Boltzmann transport with three-phonon scattering and randomly sampled four-phonon processes, after a fit of force constants to given forces (8 atoms, 1,210 three-phonon q-points): 3.3 min on 16 vCPUs (AMD EPYC).", "Together these used 9.2 vCPU-hours."]}}